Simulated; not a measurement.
{"formula": "Li2InGaSe4", "space_group": "I-4", "property": "refractive index and optical absorption", "method": {"name": "r²SCAN+rVV10 by independent particles, moved to HSE06's gap, without excitons, local fields, phonons or spin–orbit coupling", "program": "dft", "known_error": "In our tests on 54 crystals with direct gaps over 1.2 eV, it missed the refractive index measured below the gap by 3% on average, while Abbe numbers were about a quarter too high, and absorption near the edge was often only half the measured."}, "notes": ["The onsets share the error of HSE06's gap. In our tests on 150 semiconductors to which it gave 1 to 4 eV, HSE06 missed the measured gap by 0.3 eV on average, and was up to about 1 eV too narrow in ionic ones.", "The remaining notes are on the crystal's structure and ground state.", "The gap in r²SCAN+rVV10 is typically 20 to 30% too narrow, by our tests."], "caution": "Some of these results are doubtful; see the notes after them.", "values": {"refractive_index_at_long_wavelengths": 2.33, "electronic_permittivity": 5.45, "refractive_index_at_589_nm": 2.48, "refractive_index_at_589_nm_by_polarisation": {"across c": 2.47, "along c": 2.5}, "birefringence_at_long_wavelengths": 0.01, "birefringence_at_589_nm": 0.021, "abbe_number": 11, "onset_of_direct_absorption_at_1_per_μm_eV": 2.98, "onset_above_band_gap_eV": 0.09, "onset_of_direct_absorption_at_10_per_μm_eV": 3.62, "direct_absorption_at_589_nm_per_μm": 0, "efficiency_of_an_ideal_solar_cell_0.5_μm_thick_by_direct_absorption_percent": 5.0}, "structure": {"cell": {"a": 5.896, "c": 11.23}, "sites": [["Li", "2a", 0, 0, 0], ["Li", "2c", 0, 0.5, 0.25], ["In", "2b", 0, 0, 0.5], ["Ga", "2d", 0, 0.5, 0.75], ["Se", "8g", 0.2344, 0.2542, 0.8692]], "relaxed_in": "r²SCAN+rVV10", "starting_structure": "a calculated one from the Open Quantum Materials Database"}, "ground_state": {"method": "r²SCAN+rVV10", "program": "dft", "energy_above_hull_meV_per_atom": 1, "magnetic_order": "none"}, "notes_on_the_results": {"notes": ["Every transition is moved up by 0.50 eV, which makes the least direct gap 2.89 eV, as in HSE06. That is also its band gap.", "The transition across r²SCAN+rVV10's least direct gap, at Γ, is allowed: its Kane energy 2|p|²/m is 3.03 eV, as a mean over polarisations (0.00 across c and 9.1 along c). Another strong transition lies only 0.11 eV higher, and isn't counted.", "Some polarisation reaches 1 per μm at 2.91 eV, and at 3.02 eV all of them do, a spread of 0.11 eV. By axis, it is first reached at 3.02 eV across c and 2.91 eV along c.", "Up to 10 eV, the mean ε₂, smoothed by 0.1 eV, has peaks of 5.7 at 4.1 eV and 8.3 at 6.4 eV.", "Sunlight (AM1.5G) offers 2.5 mA/cm² above the band gap of 2.89 eV, of which a film 500 nm thick on a mirror, with no reflection at its front, absorbs 2.1. With only the radiative loss of a perfect absorber with that gap, a film's efficiency would be 5.0%.", "Spin–orbit coupling, which is left out, narrows the band gap by 0.10 eV, and may move the onsets by as much."]}, "run_times": {"this_property": ["HSE06 single point with band energies (8 atoms, 4×4×4 k-mesh, bands at 1 k-point): 11 s on 16 vCPUs (Intel Xeon).", "r²SCAN+rVV10 single point with independent-particle optics (8 atoms, 5×5×5 k-mesh, 85 bands, k·p interpolation between the k-points): 51 s on 4 vCPUs (Intel Xeon).", "r²SCAN+rVV10 single point with independent-particle optics (8 atoms, 5×5×5 k-mesh, 1 k-point for the optics, 15 empty bands): 45 s on 4 vCPUs (Intel Xeon).", "Together these used 9.3 vCPU-minutes."]}}